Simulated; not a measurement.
{"formula": "In7AlAs8", "space_group": "F-43m", "property": "relaxed structure and formation energy", "method": {"name": "r²SCAN+rVV10", "program": "dft", "known_error": "On compounds with a large volume per atom in our tests, it missed measured formation enthalpies by 0.06 eV per atom and volumes by 1.7% on average. Its competing phases and elements may have used one too. Put on one zero, their energies agreed within 0.13 meV per atom in nine of ten, but about one magnetic run in fifty ended in another state."}, "notes": ["A learned potential took the relaxation's first steps, and DFT finished it. No distortion of lower symmetry was looked for, except any that an order of spins or orbitals brings, so the crystal may be unstable against one.", "The hull is built from a list of measured and predicted phases of these elements, in the same method. Most of those were relaxed by a learned potential and then loosely by DFT, which in a few left the potential's cell as it was.", "A label such as In1 counts that element's sites, in the structure's order.", "The formation energy is relative to fcc In, fcc Al and grey As.", "Our list of phases has no other structure of this formula, so none was compared."], "caution": "Some of these results are doubtful; see the notes after them.", "structure": {"cell": {"a": 12.055}, "sites": [["In", "4a", 0, 0, 0], ["In", "24g", 0.0007, 0.25, 0.25], ["Al", "4b", 0.5, 0.5, 0.5], ["As", "16e", 0.3804, 0.3804, 0.3804], ["As", "16e", 0.875, 0.875, 0.875]], "relaxed_in": "r²SCAN+rVV10", "before_relaxation": {"source": "an ordered model of a disordered alloy, made by putting other elements into a structure from the Materials Project or the Crystallography Open Database and relaxing it with the learned potential PET-OMat", "space_group": "F-43m", "cell": {"a": 12.265}, "sites": [["In", "4a", 0, 0, 0], ["In", "24g", 0.0006, 0.25, 0.25], ["Al", "4b", 0.5, 0.5, 0.5], ["As", "16e", 0.3805, 0.3805, 0.3805], ["As", "16e", 0.875, 0.875, 0.875]]}}, "values": {"formation_energy_eV_per_atom": -0.383, "energy_above_hull_meV_per_atom": 8, "cohesive_energy_eV_per_atom": 3.31, "band_gap_eV": 0.41, "density_g_per_cm3": 5.42, "volume_Å3_per_atom": 27.37, "magnetic_order": "none", "dimensions_of_bonding": 3, "is_polar": false, "nearest_neighbours_Å": {"Al–As": 2.5, "In–As": 2.61}, "neighbours": {"In1": "4 As at 2.61 Å [InAs₄ tetrahedron]", "In2": "4 As (2 at 2.61 and 2 at 2.64 Å) [InAs₄ tetrahedron, angles 108 to 114°]", "Al": "4 As at 2.50 Å [AlAs₄ tetrahedron]", "As1": "1 Al at 2.50 Å and 3 In at 2.64 Å", "As2": "4 In at 2.61 Å"}, "lowest_mixture_of_other_formulas": [{"formula": "InAs", "space_group": "F-43m", "share_of_atoms": 0.75, "formation_energy_eV_per_atom": -0.36, "structure_is_from": "the Materials Project"}, {"formula": "InAlAs2", "space_group": "I-42d", "share_of_atoms": 0.25, "formation_energy_eV_per_atom": -0.484, "structure_is_from": "Alexandria"}], "energy_above_that_mixture_meV_per_atom": 8}, "notes_on_the_results": {"notes": ["Through its 4 As, In1 shares corners with 12 In (In–As–In 109°). Through its 4 As, In2 shares corners with 10 In (In–As–In 107 to 110°) and 2 Al. Through its 4 As, Al shares corners with 12 In.", "No moments survive from a start with parallel spins.", "Whether the band gap is direct is left open, since the calculated cell is nearly 8 copies of a smaller one, whose bands it folds together.", "In r²SCAN+rVV10, a gap as narrow as this crystal's is often half the real one, or less."]}, "run_times": {"relaxation_and_ground_state": ["The learned potential PET-MAD, first guess at the structure, which DFT may not use (16 atoms): 10 s on 4 vCPUs (AMD EPYC).", "r²SCAN+rVV10 single point, 2 runs (16 atoms): 13 s (3×3×3 k-mesh, spin-polarised) and 13 s (5×5×5 k-mesh) on 4 vCPUs (AMD EPYC).", "r²SCAN+rVV10 relaxation (16 atoms, 4×4×4 k-mesh, 4 steps): 6 s on 16 vCPUs (AMD EPYC).", "r²SCAN+rVV10 single point with band energies (16 atoms, 4×4×4 k-mesh, bands at 32 k-points): 16 s on 16 vCPUs (AMD EPYC).", "r²SCAN+rVV10 single point with band energies (16 atoms, 4×4×4 k-mesh, bands at 2 k-points): 11 s on 4 vCPUs (AMD EPYC).", "Together these used 9.0 vCPU-minutes."]}}